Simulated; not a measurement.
{"material": "amorphous Al₂O₃ on InGaAs₂", "family": "amorphous insulators on silicon, germanium and other cubic channels", "design": {"channel": "InGaAs2", "host": "Al", "guest": null, "share": 0.4, "nitrogen": 0}, "what": "one periodic stack of amorphous Al₂O₃ and InGaAs₂(001), with two interfaces", "formula": "Al68Ga24In24As40O114", "method": "A stack is periodic, with two abrupt interfaces on InGaAs₂(001), and has no native oxide, interlayer, hydrogen or fixed charge. Both of the channel's faces end in Ga and In. The insulator has just enough extra anions to take the electrons of the faces' cut bonds. The channel is an unstrained, ordered cell of eight atoms, and not a random alloy. The insulator was melted and quenched between the faces by the learned potential PET-MAD, with every mass set to 25 u, under restraints that keep the channel whole, its back bonds free of anions, the anions apart and the film unpolarised. Then r²SCAN relaxed it for up to about eight steps at one k-point, with the channel's inner planes held, and lined up the two sides by the potentials at their atoms. The insulator's edges are medians over 6 cells of the glass alone, which PET-MAD quenched and r²SCAN relaxed. They are from PBE0 with 1/ε∞ of exact exchange, in one snapshot of PET-MAD's zero-point and 300 K vibrations. The channel's edges are HSE06's at r²SCAN's lattice, with the valence edge raised as spin–orbit coupling raises r²SCAN's. The code is our DFT code, but for the channel's lattice and spin–orbit shift and the glass's ε∞, which are VASP's.", "check_against_measurements": {"summary": "This method failed its check, against internal photoemission from one group on 12 channels and photoemission from seven groups on silicon. Between channels, a change in the insulator's conduction edge over the channel's valence edge was 0.68 eV off (root mean square), where 0.5 was allowed and predicting no change gives 0.70. A change of insulator was 0.69 eV off for electrons, against 0.64, and 0.87 for holes, against 0.92. Without silica, both were about twice as far off as predicting no change. Against internal photoemission, the conduction edges of insulators other than silica lay 0.5 eV too low on silicon, on average, and 0.5 eV too high on germanium. Barriers for holes were 0.7 eV too high on average, and Al₂O₃'s and HfO₂'s on silicon 0.9 to 2.3 eV too high. Nine of the alloy channels weren't compared, SiGe among them. The channel's gap, which the barrier for electrons subtracts, is unchecked, as are the density, the permittivity and the bonds.", "properties": {}}, "caveats": ["The potential feels no long-range field, and it sets where the ions near the interface end up, and so the interface's dipole. Melting eight pairs again in r²SCAN moved their mean barriers by up to 0.7 eV, and the standard errors leave that out.", "A stack has a gap if r²SCAN gives it over 0.3 eV at its one k-point. The others are averaged in, and the mean is unsound if they are the majority.", "By our own rule, a cell is partly crystallised if its cations' strongest Bragg peak is over half a perfect crystal's. Glassy ones have 0.15 to 0.4 of it, and some lie between.", "The hybrid's gaps of these glasses can miss those of real films by about 2 eV either way. Silica's is 9.9 eV against a measured 8.9 (Afanas'ev and Stesmans, 2000)."], "against_photoemission": "In this design's mean, the insulator's conduction edge over the channel's valence edge is 0.17 eV above one group's measured value, and the barrier for holes is 1.03 eV above what follows from that group's gap of the insulator.", "this_stack": {"electron_barrier_ev": 3.332, "hole_barrier_ev": 3.397, "r2scan_gap_at_one_k_point_ev": 1.443}, "mean_of_all_stacks": {"electron_barrier_ev": 3.103, "hole_barrier_ev": 3.626, "percent_with_a_gap": 100.0}, "partly_crystallised": false, "strongest_bragg_peak_of_the_cations": 0.192, "mean_atom_of_the_channel_faces": {"bonds_to_insulator_anions": 2.312, "bonds_to_insulator_cations": 0.438, "bonds_along_the_face": 0.0, "share_with_under_four_bonds": 0.0}, "largest_force_left_ev_angstrom": 0.074, "quench_ps": 13.8, "structure_from_learned_potential": {"lattice_angstrom": [[11.782, 0.0, 0.0], [0.0, 11.782, 0.0], [0.0, 0.0, 31.645]], "sites_fractional": [["Ga", 0.9744, 0.992, 0.4496], ["In", 0.2642, 0.2471, 0.4809], ["Ga", 0.0071, 0.4867, 0.4591], ["In", 0.2053, 0.727, 0.464], ["Ga", 0.5402, 0.0294, 0.4596], ["In", 0.7655, 0.2633, 0.4768], ["Ga", 0.4728, 0.4866, 0.4535], ["In", 0.7512, 0.7672, 0.4553], ["As", 0.1327, 0.3626, 0.4193], ["As", 0.3868, 0.1329, 0.4239], ["As", 0.1122, 0.8733, 0.4149], ["As", 0.3724, 0.6367, 0.4185], ["As", 0.6208, 0.3708, 0.4219], ["As", 0.8865, 0.1528, 0.4142], ["As", 0.605, 0.8764, 0.4115], ["As", 0.8857, 0.6222, 0.4195], ["Ga", 0.0113, 0.259, 0.3703], ["In", 0.2577, 0.0066, 0.3732], ["Ga", 0.9957, 0.7468, 0.3698], ["In", 0.2476, 0.4979, 0.3718], ["Ga", 0.5013, 0.2494, 0.373], ["In", 0.7538, 0.0089, 0.3735], ["Ga", 0.4953, 0.7492, 0.3696], ["In", 0.7491, 0.4982, 0.3726], ["As", 0.1151, 0.125, 0.3258], ["As", 0.385, 0.375, 0.3258], ["As", 0.1151, 0.625, 0.3258], ["As", 0.385, 0.875, 0.3258], ["As", 0.6151, 0.125, 0.3258], ["As", 0.885, 0.375, 0.3258], ["As", 0.6151, 0.625, 0.3258], ["As", 0.885, 0.875, 0.3258], ["Ga", 0.0, 0.0, 0.2792], ["In", 0.25, 0.25, 0.2792], ["Ga", 0.0, 0.5, 0.2792], ["In", 0.25, 0.75, 0.2792], ["Ga", 0.5, 0.0, 0.2792], ["In", 0.75, 0.25, 0.2792], ["Ga", 0.5, 0.5, 0.2792], ["In", 0.75, 0.75, 0.2792], ["As", 0.1151, 0.375, 0.2327], ["As", 0.385, 0.125, 0.2327], ["As", 0.1151, 0.875, 0.2327], ["As", 0.385, 0.625, 0.2327], ["As", 0.6151, 0.375, 0.2327], ["As", 0.885, 0.125, 0.2327], ["As", 0.6151, 0.875, 0.2327], ["As", 0.885, 0.625, 0.2327], ["Ga", 0.0, 0.25, 0.1862], ["In", 0.25, 0.0, 0.1862], ["Ga", 0.0, 0.75, 0.1862], ["In", 0.25, 0.5, 0.1862], ["Ga", 0.5, 0.25, 0.1862], ["In", 0.75, 0.0, 0.1862], ["Ga", 0.5, 0.75, 0.1862], ["In", 0.75, 0.5, 0.1862], ["As", 0.1151, 0.125, 0.1396], ["As", 0.385, 0.375, 0.1396], ["As", 0.1151, 0.625, 0.1396], ["As", 0.385, 0.875, 0.1396], ["As", 0.6151, 0.125, 0.1396], ["As", 0.885, 0.375, 0.1396], ["As", 0.6151, 0.625, 0.1396], ["As", 0.885, 0.875, 0.1396], ["Ga", 0.0011, 0.9959, 0.0939], ["In", 0.2537, 0.2515, 0.0946], ["Ga", 0.0004, 0.506, 0.0928], ["In", 0.2511, 0.7516, 0.09], ["Ga", 0.4984, 0.0013, 0.0941], ["In", 0.7423, 0.2559, 0.0922], ["Ga", 0.4971, 0.5001, 0.0925], ["In", 0.7506, 0.7532, 0.0918], ["As", 0.1296, 0.3889, 0.05], ["As", 0.384, 0.1294, 0.0461], ["As", 0.1112, 0.8857, 0.0396], ["As", 0.3888, 0.6223, 0.0456], ["As", 0.6158, 0.3827, 0.0403], ["As", 0.8781, 0.1186, 0.052], ["As", 0.6229, 0.8939, 0.0487], ["As", 0.8924, 0.6334, 0.0444], ["Ga", 0.9915, 0.2602, 0.0179], ["In", 0.2103, 0.059, 0.0006], ["Ga", 0.9726, 0.7806, 0.9934], ["In", 0.2311, 0.5194, 0.9922], ["Ga", 0.4962, 0.2532, 0.9968], ["In", 0.7684, 0.0011, 0.9949], ["Ga", 0.5316, 0.7442, 0.0081], ["In", 0.7462, 0.5259, 0.9967], ["O", 0.2725, 0.4317, 0.801], ["O", 0.9928, 0.8569, 0.7771], ["Al", 0.9419, 0.7737, 0.8919], ["O", 0.9204, 0.3927, 0.496], ["O", 0.6469, 0.7624, 0.5088], ["O", 0.7854, 0.1637, 0.532], ["Al", 0.729, 0.9813, 0.7438], ["Al", 0.009, 0.4931, 0.6183], ["O", 0.3209, 0.1774, 0.5407], ["O", 0.5743, 0.3663, 0.835], ["Al", 0.0018, 0.5759, 0.8246], ["Al", 0.624, 0.064, 0.9222], ["Al", 0.4675, 0.1261, 0.5535], ["O", 0.1604, 0.8082, 0.8422], ["Al", 0.1046, 0.6301, 0.9181], ["O", 0.4581, 0.744, 0.5434], ["Al", 0.2155, 0.4432, 0.8591], ["Al", 0.4735, 0.1592, 0.7608], ["O", 0.7794, 0.2704, 0.8038], ["Al", 0.4985, 0.0825, 0.851], ["Al", 0.497, 0.9588, 0.7061], ["Al", 0.5717, 0.6516, 0.5332], ["Al", 0.7354, 0.0788, 0.5762], ["O", 0.6217, 0.1477, 0.8731], ["Al", 0.3436, 0.6917, 0.9416], ["Al", 0.3194, 0.7492, 0.5592], ["Al", 0.508, 0.9955, 0.6226], ["Al", 0.468, 0.3502, 0.6926], ["Al", 0.2746, 0.7194, 0.8511], ["Al", 0.1248, 0.5921, 0.545], ["Al", 0.2492, 0.1027, 0.5851], ["O", 0.4858, 0.6708, 0.7256], ["Al", 0.6778, 0.2663, 0.8463], ["O", 0.6581, 0.6847, 0.9783], ["O", 0.3555, 0.7138, 0.806], ["O", 0.8072, 0.7463, 0.8153], ["O", 0.0676, 0.6219, 0.6381], ["Al", 0.9103, 0.9353, 0.6357], ["O", 0.3743, 0.4223, 0.872], ["Al", 0.2498, 0.9956, 0.7292], ["Al", 0.6118, 0.5068, 0.8162], ["O", 0.1568, 0.155, 0.6261], ["O", 0.2695, 0.6034, 0.5658], ["O", 0.6832, 0.0909, 0.4652], ["Al", 0.5919, 0.8861, 0.5392], ["O", 0.762, 0.121, 0.9414], ["O", 0.5383, 0.5226, 0.5085], ["Al", 0.4722, 0.6626, 0.7814], ["Al", 0.0799, 0.1832, 0.7677], ["Al", 0.0041, 0.0409, 0.8584], ["Al", 0.7983, 0.3913, 0.6662], ["Al", 0.8456, 0.2092, 0.9081], ["O", 0.7458, 0.661, 0.7257], ["O", 0.2548, 0.8308, 0.5998], ["O", 0.1902, 0.3045, 0.8867], ["O", 0.801, 0.0007, 0.7936], ["O", 0.0185, 0.0829, 0.8064], ["O", 0.4347, 0.6597, 0.6283], ["O", 0.9835, 0.1858, 0.6723], ["O", 0.6167, 0.6697, 0.8056], ["Al", 0.7662, 0.6304, 0.7789], ["O", 0.221, 0.97, 0.6736], ["Al", 0.7402, 0.5437, 0.6046], ["O", 0.8428, 0.3641, 0.719], ["Al", 0.6987, 0.7041, 0.8575], ["Al", 0.7166, 0.4597, 0.9031], ["Al", 0.4867, 0.8402, 0.9093], ["O", 0.6031, 0.9107, 0.7374], ["O", 0.0767, 0.4972, 0.9435], ["Al", 0.1021, 0.0793, 0.6735], ["O", 0.8272, 0.5018, 0.9365], ["Al", 0.227, 0.1819, 0.8556], ["Al", 0.966, 0.7194, 0.61], ["O", 0.2054, 0.6765, 0.9602], ["O", 0.8262, 0.0391, 0.6156], ["O", 0.5443, 0.2439, 0.7228], ["O", 0.5887, 0.4515, 0.9279], ["O", 0.5374, 0.084, 0.7997], ["O", 0.4445, 0.4421, 0.5839], ["Al", 0.1318, 0.6562, 0.6885], ["Al", 0.1265, 0.86, 0.5668], ["Al", 0.3879, 0.1814, 0.9267], ["Al", 0.7143, 0.7897, 0.9417], ["O", 0.956, 0.0423, 0.5061], ["Al", 0.9763, 0.8686, 0.7216], ["O", 0.2081, 0.1951, 0.8014], ["Al", 0.7943, 0.0279, 0.4998], ["O", 0.8795, 0.1291, 0.8626], ["Al", 0.29, 0.8496, 0.6542], ["O", 0.8995, 0.3681, 0.9952], ["Al", 0.3557, 0.5428, 0.6066], ["O", 0.9327, 0.1941, 0.7546], ["Al", 0.9507, 0.4179, 0.947], ["Al", 0.8602, 0.2068, 0.7052], ["O", 0.6516, 0.9287, 0.9458], ["O", 0.84, 0.9159, 0.4632], ["Al", 0.6319, 0.1816, 0.6819], ["O", 0.3762, 0.5476, 0.9488], ["O", 0.6354, 0.7254, 0.6649], ["O", 0.9944, 0.6433, 0.873], ["O", 0.4031, 0.3166, 0.9523], ["O", 0.4342, 0.8891, 0.6617], ["O", 0.4747, 0.5161, 0.7947], ["Al", 0.1306, 0.793, 0.7888], ["O", 0.0548, 0.7152, 0.5607], ["O", 0.9147, 0.3846, 0.6319], ["Al", 0.0427, 0.121, 0.5396], ["O", 0.3608, 0.7654, 0.8933], ["O", 0.2702, 0.7182, 0.6815], ["Al", 0.8704, 0.1396, 0.8026], ["O", 0.689, 0.4135, 0.587], ["O", 0.214, 0.5913, 0.8778], ["O", 0.1179, 0.1024, 0.884], ["O", 0.1636, 0.5305, 0.7183], ["O", 0.6001, 0.7574, 0.8943], ["O", 0.5011, 0.9786, 0.8902], ["O", 0.5173, 0.1385, 0.9526], ["O", 0.8859, 0.5297, 0.7919], ["Al", 0.4627, 0.4017, 0.5311], ["O", 0.5022, 0.0007, 0.5171], ["O", 0.1436, 0.0183, 0.5574], ["O", 0.153, 0.1111, 0.7264], ["O", 0.0277, 0.7415, 0.7063], ["O", 0.5072, 0.4946, 0.6892], ["O", 0.7996, 0.7465, 0.8987], ["O", 0.6938, 0.4869, 0.7705], ["Al", 0.5609, 0.7372, 0.6182], ["O", 0.5631, 0.0535, 0.6695], ["O", 0.3932, 0.0475, 0.733], ["O", 0.8833, 0.5902, 0.5991], ["O", 0.5266, 0.2845, 0.6464], ["O", 0.9915, 0.2325, 0.5748], ["Al", 0.1424, 0.4876, 0.7738], ["O", 0.1163, 0.5815, 0.489], ["O", 0.8221, 0.8786, 0.7199], ["O", 0.0209, 0.7543, 0.9381], ["O", 0.1048, 0.239, 0.5108], ["Al", 0.0121, 0.3421, 0.5362], ["O", 0.0805, 0.4504, 0.8278], ["O", 0.1012, 0.637, 0.7878], ["O", 0.7416, 0.1131, 0.7184], ["O", 0.9431, 0.9027, 0.8616], ["O", 0.5663, 0.8736, 0.5951], ["O", 0.2577, 0.1325, 0.9432], ["O", 0.9938, 0.9717, 0.6811], ["O", 0.8543, 0.7921, 0.6431], ["O", 0.3858, 0.0514, 0.597], ["Al", 0.0292, 0.2661, 0.6293], ["Al", 0.6228, 0.5947, 0.6988], ["O", 0.6388, 0.6429, 0.5833], ["O", 0.373, 0.3929, 0.4875], ["O", 0.5905, 0.0975, 0.5885], ["O", 0.7059, 0.5491, 0.8587], ["O", 0.8391, 0.8473, 0.9748], ["O", 0.9741, 0.2818, 0.9209], ["Al", 0.4245, 0.3945, 0.8198], ["O", 0.2253, 0.8082, 0.5218], ["O", 0.208, 0.8769, 0.7543], ["O", 0.3743, 0.159, 0.8699], ["Al", 0.3937, 0.6177, 0.684], ["O", 0.4429, 0.7934, 0.9625], ["Al", 0.8784, 0.8779, 0.8106], ["O", 0.0638, 0.4641, 0.5641], ["Al", 0.4447, 0.439, 0.9221], ["Al", 0.117, 0.2107, 0.9263], ["Al", 0.2096, 0.4153, 0.6856], ["O", 0.1178, 0.3861, 0.6432], ["Al", 0.8145, 0.3977, 0.7718], ["O", 0.0801, 0.1756, 0.9803], ["Al", 0.5662, 0.3413, 0.598], ["O", 0.1263, 0.3373, 0.7498], ["O", 0.4062, 0.2724, 0.7864], ["Al", 0.2694, 0.3049, 0.7664], ["O", 0.5267, 0.2728, 0.5472], ["O", 0.722, 0.5184, 0.661], ["Al", 0.7658, 0.7693, 0.6877], ["O", 0.762, 0.3222, 0.8878], ["O", 0.7255, 0.956, 0.541], ["O", 0.7507, 0.2522, 0.6616], ["O", 0.3222, 0.335, 0.7109], ["O", 0.3062, 0.506, 0.6564], ["O", 0.0132, 0.8728, 0.6032]]}, "structure_after_r2scan": {"lattice_angstrom": [[11.782, 0.0, 0.0], [0.0, 11.782, 0.0], [0.0, 0.0, 31.645]], "sites_fractional": [["Ga", 0.9749, 0.982, 0.4502], ["In", 0.2661, 0.2345, 0.4828], ["Ga", 0.0067, 0.4749, 0.4603], ["In", 0.2038, 0.7141, 0.4654], ["Ga", 0.5418, 0.0194, 0.4608], ["In", 0.7677, 0.2536, 0.4784], ["Ga", 0.4723, 0.4764, 0.4546], ["In", 0.7514, 0.7576, 0.4571], ["As", 0.1338, 0.3545, 0.4198], ["As", 0.3894, 0.1264, 0.4246], ["As", 0.1142, 0.8648, 0.4162], ["As", 0.3737, 0.6299, 0.4201], ["As", 0.6217, 0.3624, 0.4227], ["As", 0.8879, 0.1455, 0.4151], ["As", 0.6069, 0.8685, 0.4124], ["As", 0.8878, 0.6152, 0.4208], ["Ga", 0.009, 0.2566, 0.3705], ["In", 0.2556, 0.0033, 0.374], ["Ga", 0.9945, 0.7441, 0.3704], ["In", 0.2457, 0.4953, 0.3725], ["Ga", 0.5002, 0.2468, 0.3732], ["In", 0.7517, 0.0056, 0.3739], ["Ga", 0.4929, 0.7459, 0.3701], ["In", 0.7469, 0.4955, 0.3734], ["As", 0.1151, 0.125, 0.3258], ["As", 0.385, 0.375, 0.3258], ["As", 0.1151, 0.625, 0.3258], ["As", 0.385, 0.875, 0.3258], ["As", 0.6151, 0.125, 0.3258], ["As", 0.885, 0.375, 0.3258], ["As", 0.6151, 0.625, 0.3258], ["As", 0.885, 0.875, 0.3258], ["Ga", 0.0, 0.0, 0.2792], ["In", 0.25, 0.25, 0.2792], ["Ga", 0.0, 0.5, 0.2792], ["In", 0.25, 0.75, 0.2792], ["Ga", 0.5, 0.0, 0.2792], ["In", 0.75, 0.25, 0.2792], ["Ga", 0.5, 0.5, 0.2792], ["In", 0.75, 0.75, 0.2792], ["As", 0.1151, 0.375, 0.2327], ["As", 0.385, 0.125, 0.2327], ["As", 0.1151, 0.875, 0.2327], ["As", 0.385, 0.625, 0.2327], ["As", 0.6151, 0.375, 0.2327], ["As", 0.885, 0.125, 0.2327], ["As", 0.6151, 0.875, 0.2327], ["As", 0.885, 0.625, 0.2327], ["Ga", 0.0, 0.25, 0.1862], ["In", 0.25, 0.0, 0.1862], ["Ga", 0.0, 0.75, 0.1862], ["In", 0.25, 0.5, 0.1862], ["Ga", 0.5, 0.25, 0.1862], ["In", 0.75, 0.0, 0.1862], ["Ga", 0.5, 0.75, 0.1862], ["In", 0.75, 0.5, 0.1862], ["As", 0.1151, 0.125, 0.1396], ["As", 0.385, 0.375, 0.1396], ["As", 0.1151, 0.625, 0.1396], ["As", 0.385, 0.875, 0.1396], ["As", 0.6151, 0.125, 0.1396], ["As", 0.885, 0.375, 0.1396], ["As", 0.6151, 0.625, 0.1396], ["As", 0.885, 0.875, 0.1396], ["Ga", 0.0016, 0.994, 0.0937], ["In", 0.2556, 0.2493, 0.0949], ["Ga", 0.9998, 0.5052, 0.093], ["In", 0.2509, 0.7508, 0.0898], ["Ga", 0.4985, 0.0004, 0.0945], ["In", 0.742, 0.2556, 0.0921], ["Ga", 0.4968, 0.4986, 0.0926], ["In", 0.7511, 0.7522, 0.0919], ["As", 0.127, 0.3839, 0.0514], ["As", 0.383, 0.1239, 0.0468], ["As", 0.1083, 0.8793, 0.0399], ["As", 0.384, 0.6162, 0.0459], ["As", 0.6113, 0.378, 0.0407], ["As", 0.8738, 0.1126, 0.0529], ["As", 0.6188, 0.8887, 0.049], ["As", 0.8895, 0.6285, 0.0445], ["Ga", 0.9878, 0.2552, 0.0204], ["In", 0.2066, 0.0537, 0.0028], ["Ga", 0.9686, 0.7725, 0.9932], ["In", 0.2257, 0.5074, 0.9924], ["Ga", 0.4929, 0.2465, 0.9972], ["In", 0.7643, 0.993, 0.9957], ["Ga", 0.5273, 0.7373, 0.0088], ["In", 0.7422, 0.5186, 0.9975], ["O", 0.2681, 0.4134, 0.8022], ["O", 0.9894, 0.8423, 0.7781], ["Al", 0.9355, 0.7568, 0.892], ["O", 0.9209, 0.3784, 0.497], ["O", 0.643, 0.7516, 0.5101], ["O", 0.7867, 0.1531, 0.5341], ["Al", 0.7246, 0.9631, 0.7451], ["Al", 0.0063, 0.4748, 0.6196], ["O", 0.3198, 0.1606, 0.5426], ["O", 0.5687, 0.351, 0.8364], ["Al", 0.9975, 0.5581, 0.8258], ["Al", 0.6171, 0.0537, 0.9239], ["Al", 0.4668, 0.1099, 0.5549], ["O", 0.1532, 0.789, 0.843], ["Al", 0.0992, 0.6163, 0.9189], ["O", 0.4534, 0.7183, 0.5463], ["Al", 0.2113, 0.428, 0.8603], ["Al", 0.4695, 0.1408, 0.7622], ["O", 0.775, 0.2539, 0.8051], ["Al", 0.4914, 0.0695, 0.8527], ["Al", 0.4934, 0.9397, 0.7072], ["Al", 0.5715, 0.6371, 0.5342], ["Al", 0.7368, 0.0672, 0.578], ["O", 0.615, 0.1351, 0.8747], ["Al", 0.3373, 0.6814, 0.9431], ["Al", 0.3157, 0.7302, 0.5611], ["Al", 0.5077, 0.9772, 0.6236], ["Al", 0.4647, 0.3309, 0.6941], ["Al", 0.2695, 0.7034, 0.8521], ["Al", 0.1222, 0.5752, 0.5464], ["Al", 0.2492, 0.0849, 0.587], ["O", 0.4828, 0.6542, 0.7264], ["Al", 0.6726, 0.2513, 0.8472], ["O", 0.6548, 0.6782, 0.9798], ["O", 0.355, 0.6965, 0.8087], ["O", 0.8043, 0.7294, 0.8166], ["O", 0.0631, 0.6033, 0.6406], ["Al", 0.9082, 0.9178, 0.6371], ["O", 0.3698, 0.4088, 0.873], ["Al", 0.2473, 0.9767, 0.7314], ["Al", 0.6062, 0.4909, 0.8172], ["O", 0.1563, 0.1349, 0.6285], ["O", 0.2652, 0.5847, 0.5678], ["O", 0.6834, 0.083, 0.4677], ["Al", 0.597, 0.8763, 0.5405], ["O", 0.7548, 0.1133, 0.9436], ["O", 0.5432, 0.507, 0.509], ["Al", 0.4688, 0.6465, 0.7821], ["Al", 0.075, 0.1648, 0.7696], ["Al", 0.9966, 0.0263, 0.861], ["Al", 0.7962, 0.3727, 0.6675], ["Al", 0.839, 0.1976, 0.9093], ["O", 0.7425, 0.6428, 0.7269], ["O", 0.252, 0.812, 0.6018], ["O", 0.1849, 0.2909, 0.8885], ["O", 0.7961, 0.9834, 0.7949], ["O", 0.013, 0.0684, 0.8094], ["O", 0.4344, 0.6397, 0.6299], ["O", 0.9818, 0.1675, 0.6739], ["O", 0.6128, 0.654, 0.8062], ["Al", 0.7622, 0.6128, 0.7803], ["O", 0.2176, 0.9489, 0.6763], ["Al", 0.7382, 0.5256, 0.6057], ["O", 0.8394, 0.3456, 0.7204], ["Al", 0.6921, 0.6902, 0.8584], ["Al", 0.7094, 0.4456, 0.9046], ["Al", 0.4787, 0.8285, 0.9096], ["O", 0.5983, 0.8931, 0.7394], ["O", 0.0719, 0.4845, 0.9456], ["Al", 0.1, 0.0603, 0.6755], ["O", 0.8204, 0.489, 0.9377], ["Al", 0.2198, 0.1662, 0.8579], ["Al", 0.9636, 0.7013, 0.6114], ["O", 0.1992, 0.6652, 0.9615], ["O", 0.824, 0.0221, 0.6176], ["O", 0.541, 0.2246, 0.7241], ["O", 0.5828, 0.438, 0.9304], ["O", 0.5325, 0.0668, 0.8016], ["O", 0.4445, 0.4245, 0.5845], ["Al", 0.1302, 0.6368, 0.6902], ["Al", 0.1246, 0.843, 0.5685], ["Al", 0.3819, 0.171, 0.9282], ["Al", 0.7091, 0.7813, 0.942], ["O", 0.9566, 0.0321, 0.5067], ["Al", 0.9711, 0.8499, 0.7227], ["O", 0.2033, 0.1769, 0.8037], ["Al", 0.7964, 0.0184, 0.501], ["O", 0.8715, 0.1136, 0.8648], ["Al", 0.2879, 0.8302, 0.656], ["O", 0.8963, 0.364, 0.9982], ["Al", 0.3553, 0.5243, 0.6073], ["O", 0.928, 0.1732, 0.7557], ["Al", 0.9446, 0.4071, 0.9487], ["Al", 0.8571, 0.1875, 0.7063], ["O", 0.6477, 0.9193, 0.947], ["O", 0.8405, 0.9063, 0.4642], ["Al", 0.6288, 0.163, 0.6831], ["O", 0.371, 0.5372, 0.95], ["O", 0.6332, 0.7072, 0.6655], ["O", 0.9884, 0.6252, 0.8744], ["O", 0.3954, 0.307, 0.954], ["O", 0.4324, 0.8699, 0.6625], ["O", 0.4699, 0.5, 0.7953], ["Al", 0.1256, 0.7745, 0.7893], ["O", 0.0523, 0.6973, 0.5627], ["O", 0.9134, 0.3658, 0.6337], ["Al", 0.0453, 0.1058, 0.5407], ["O", 0.3528, 0.7537, 0.8946], ["O", 0.2685, 0.6982, 0.683], ["Al", 0.8651, 0.1227, 0.804], ["O", 0.6871, 0.3954, 0.5885], ["O", 0.209, 0.576, 0.8793], ["O", 0.1093, 0.0891, 0.8872], ["O", 0.1621, 0.51, 0.7195], ["O", 0.5942, 0.7489, 0.8944], ["O", 0.4929, 0.9683, 0.8929], ["O", 0.5119, 0.1299, 0.9544], ["O", 0.8814, 0.5121, 0.7935], ["Al", 0.4676, 0.3866, 0.5316], ["O", 0.5036, 0.9868, 0.5182], ["O", 0.1435, 0.0014, 0.559], ["O", 0.1495, 0.0913, 0.7288], ["O", 0.0312, 0.7249, 0.7099], ["O", 0.5054, 0.475, 0.6917], ["O", 0.7935, 0.7312, 0.9001], ["O", 0.69, 0.4695, 0.7722], ["Al", 0.5585, 0.719, 0.6185], ["O", 0.5608, 0.0343, 0.6708], ["O", 0.3906, 0.0294, 0.7342], ["O", 0.8811, 0.5719, 0.6006], ["O", 0.5238, 0.2665, 0.6478], ["O", 0.9943, 0.2159, 0.5761], ["Al", 0.1376, 0.4673, 0.7749], ["O", 0.1149, 0.5684, 0.4905], ["O", 0.8176, 0.8599, 0.7214], ["O", 0.0148, 0.7402, 0.9384], ["O", 0.1055, 0.2248, 0.5115], ["Al", 0.012, 0.3258, 0.5373], ["O", 0.0767, 0.4334, 0.8296], ["O", 0.0968, 0.6178, 0.7888], ["O", 0.7378, 0.0945, 0.7196], ["O", 0.9371, 0.887, 0.8629], ["O", 0.5662, 0.8561, 0.5956], ["O", 0.2525, 0.1216, 0.9449], ["O", 0.9907, 0.953, 0.6827], ["O", 0.8545, 0.7738, 0.6455], ["O", 0.3858, 0.0338, 0.5984], ["Al", 0.0287, 0.2472, 0.6309], ["Al", 0.6204, 0.5763, 0.6996], ["O", 0.6393, 0.6262, 0.5841], ["O", 0.375, 0.3806, 0.4887], ["O", 0.5905, 0.0802, 0.5898], ["O", 0.6971, 0.5353, 0.8605], ["O", 0.8363, 0.8407, 0.9751], ["O", 0.9665, 0.2699, 0.9235], ["Al", 0.419, 0.3786, 0.8205], ["O", 0.2219, 0.7909, 0.5239], ["O", 0.2119, 0.8589, 0.7583], ["O", 0.3681, 0.1471, 0.8718], ["Al", 0.3921, 0.5988, 0.6852], ["O", 0.4378, 0.7831, 0.9632], ["Al", 0.8748, 0.8616, 0.8115], ["O", 0.0615, 0.4475, 0.5654], ["Al", 0.4385, 0.4279, 0.9232], ["Al", 0.111, 0.2004, 0.9283], ["Al", 0.2095, 0.3975, 0.6856], ["O", 0.1167, 0.3673, 0.6441], ["Al", 0.8104, 0.3807, 0.7729], ["O", 0.0782, 0.1714, 0.9831], ["Al", 0.5644, 0.323, 0.5994], ["O", 0.1203, 0.3175, 0.7525], ["O", 0.402, 0.2548, 0.7876], ["Al", 0.2644, 0.285, 0.7679], ["O", 0.5262, 0.2555, 0.5481], ["O", 0.7197, 0.4998, 0.6622], ["Al", 0.7621, 0.7509, 0.6889], ["O", 0.7554, 0.3095, 0.8886], ["O", 0.7296, 0.9447, 0.5423], ["O", 0.7478, 0.2337, 0.663], ["O", 0.3182, 0.3157, 0.7122], ["O", 0.3066, 0.4863, 0.6571], ["O", 0.0109, 0.8558, 0.6047]]}, "definitions": "The barrier for holes is the channel's valence edge less the insulator's, and that for electrons is the insulator's conduction edge less the channel's. By our own rule, the glass's valence edge passes over one filled level for every 20 anions, which in oxides usually puts it 0.2 to 0.7 eV under the highest, and with nitrogen can put it further. Its conduction edge passes over up to as many empty levels that are spread over fewer than ten atoms.", "run_times": ["r²SCAN and HSE06 on the channel's crystal in our DFT code (8 atoms): 279 s on 16 vCPUs (AMD EPYC).", "melt, quench and vibrations of the glass with PET-MAD, 6 runs (125 atoms): 1,840 to 2,189 s each on 4 vCPUs (Intel Xeon).", "r²SCAN relaxation of the glass in our DFT code, 6 runs (125 atoms): 111 to 282 s each on 16 vCPUs (AMD EPYC, Intel Xeon).", "levels of the glass in our DFT code, once with HSE06 and twice with dielectric-dependent PBE0, 6 runs (125 atoms): 141 to 354 s each on 16 vCPUs (AMD EPYC, Intel Xeon).", "melt and quench of the insulator on the channel with PET-MAD, 10 runs (270 atoms): 968 to 1,851 s each on 16 vCPUs (AMD EPYC, Intel Xeon).", "r²SCAN relaxation of the stack in our DFT code, 10 runs (270 atoms): 199 to 437 s each on 16 vCPUs (AMD EPYC, Intel Xeon)."]}